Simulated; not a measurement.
{"material": "amorphous SiO₂/largely crystalline HfO₂ with an oxide layer of 75% Pa and 25% Nb", "family": "dipole layers between amorphous silica and largely crystalline hafnia", "design": {"dopant": "Nb", "codopant": "Pa", "share": 75}, "added_cations_1e14_per_cm2": {"Nb": 1.81, "Pa": 5.44}, "method": "Learned potentials made this structure. NEP89 quenched the two films, and PET-MAD relaxed them, and then, with every mass set to 25 u, melted the middle of the stack at 5000 K, held it at 3200 K for 4.5 ps, cooled it to 1400 K in 9 ps and then to 100 K, and relaxed it. r²SCAN at 500 eV (PAW, Γ point, dipole correction) then relaxed it for up to 12 steps, towards 0.12 eV/Å. Atoms tagged 0 stayed where the potentials put them, and those tagged 2 moved as one body. The undoped stacks' and crystalline oxides' values were calculated beforehand in the DFT code, with the same PAW files. A threshold shift is the vacuum step of a blank, which is the same stack with a layer of HfO₂, less this stack's.", "check_against_measurements": "This method missed its check: for six elements, differences between mean shifts were 0.32 V off, where 0.25 was allowed and predicting no change gives 0.44. That supports a large change's direction, and not its size. The other quantities are unchecked. No measured shift was compared for Nb. No measured shift was compared for Pa.", "limits": "There is no silicon channel, gate metal or fixed charge, and the layer was put at the interface by hand. The potentials have no explicit long-range electrostatics. PET-MAD's energies favour large dipoles more than r²SCAN's do, so it probably exaggerates differences between layers. The slab's free faces can set its gap. The melt's height is fixed by an assumed volume for each oxide, which the added thickness mostly repeats.", "note": "This is one small glass. Its step scatters from glass to glass by 0.6 to 1.2 V, depending on the layer, so only the mean of many is a prediction. A state's shares are as the DFT code divides it among the atoms, and another division would give other shares.", "zero_of_the_shifts": "The blank only adds HfO₂ to HfO₂, which should shift nothing, yet its vacuum step lies 0.26 ± 0.05 V from that of the stack with no layer, for an unknown cause. So the zero of these shifts is unsure by about that much, and those from the blank were mostly more negative than the measured ones. This layer's mean shift is negative from the blank and positive from the stack with no layer, so the calculation doesn't show which way it moves a threshold.", "threshold_shift_of_all_cells_V": {"mean": -0.155, "standard_error": 0.06, "cells": 128, "mean_from_the_stack_with_no_layer": 0.11}, "r2SCAN": {"vacuum_step_hafnia_less_silica_eV": -1.514, "slab_gap_eV": 2.919, "highest_filled_state_shares": {"O": 0.93, "Si": 0.02, "Hf": 0.01, "Pa": 0.04, "Nb": 0.0}, "lowest_empty_state_shares": {"O": 0.13, "Si": 0.0, "Hf": 0.01, "Pa": 0.86, "Nb": 0.0}, "threshold_shift_V": -0.277, "largest_force_left_eV_per_angstrom": 1.426, "dopants": {"Nb": {"effective_coordination_number": 4.73, "oxygen_bond_angstrom": 1.907, "share_of_its_oxygens_on_Si": 0.7, "share_of_its_oxygens_on_Hf": 0.2}, "Pa": {"effective_coordination_number": 5.73, "oxygen_bond_angstrom": 2.2, "share_of_its_oxygens_on_Si": 0.26, "share_of_its_oxygens_on_Hf": 0.68}}, "Si_O_Si_bridges": 40, "oxygens_on_one_Si": 17, "O_O_bonds": 0}, "structure_from_the_learned_potentials": {"cell_angstrom": [10.5, 10.5, 30.0], "elements": "O O Si O Si O Si O O O O Si O Si O O Si O O O O O O Si O O O O Si O O O Si Si Si O O Si O O Si O Si O O Si Si O O Si O Si Si O Si Si O O O O O O O O O O O Si O O Si Si Hf O O Hf O Hf Hf O O O O O O Hf O Hf O O O O O Hf Hf O Hf Hf O O Hf Hf O O Hf Hf Hf O O Hf O Hf O O O O O O Hf Hf O O O Hf O Hf O O O O O O O O O O O O Hf O O O Hf Hf O Pa O O O Pa O Pa O O Pa O O O O O O Nb Nb O O Pa O Pa O O O O", "tags": "1110001100010010101011111100111101111010010011000101000010111001101101012222221122122222112122221221112112112121112222121212112111211111211211211111111111111111111111111111", "positions_angstrom": [[6.504, 2.75, 10.405], [2.504, 5.185, 10.056], [0.113, 3.06, 12.943], [10.055, 2.446, 9.073], [4.059, 4.326, 6.123], [10.076, 6.903, 7.915], [2.21, 6.559, 10.878], [7.797, 9.508, 12.141], [9.13, 8.247, 6.036], [6.52, 6.773, 7.878], [8.006, 0.011, 5.968], [5.089, 7.705, 11.419], [5.602, 4.932, 6.057], [1.937, 6.441, 5.815], [1.469, 7.51, 9.801], [5.473, 0.71, 6.705], [5.114, 6.117, 15.992], [7.048, 4.171, 8.11], [6.104, 6.772, 12.189], [9.766, 10.467, 7.821], [8.917, 0.24, 10.182], [5.525, 8.057, 9.921], [3.639, 0.245, 10.348], [3.032, 1.508, 9.566], [5.148, 4.995, 9.659], [1.464, 2.617, 13.712], [3.003, 5.303, 5.277], [2.064, 6.485, 7.44], [8.752, 9.272, 10.866], [4.696, 4.904, 16.936], [3.737, 2.934, 9.788], [9.668, 6.134, 18.783], [3.913, 1.186, 6.549], [6.897, 5.385, 12.191], [6.59, 4.204, 9.678], [8.143, 8.77, 14.885], [0.476, 3.868, 11.488], [9.46, 9.825, 6.331], [7.505, 5.117, 10.682], [7.665, 1.368, 8.163], [1.809, 9.397, 6.072], [8.133, 8.112, 9.868], [6.841, 5.403, 7.054], [6.835, 9.361, 8.081], [7.995, 5.575, 13.335], [0.247, 2.472, 10.612], [6.793, 7.977, 8.937], [0.389, 10.054, 5.547], [3.007, 0.001, 5.84], [0.077, 9.588, 15.154], [3.948, 2.685, 5.831], [3.689, 4.441, 9.23], [1.074, 7.456, 8.276], [0.328, 6.162, 5.51], [9.141, 1.09, 8.837], [9.542, 6.713, 6.388], [3.587, 0.352, 14.102], [3.537, 4.511, 7.604], [2.113, 9.389, 12.349], [4.795, 1.628, 12.191], [6.964, 1.128, 15.808], [3.166, 1.264, 7.995], [1.465, 8.93, 7.635], [10.204, 8.807, 11.367], [3.64, 7.074, 11.359], [2.218, 7.992, 5.31], [1.274, 6.829, 12.186], [6.092, 2.562, 11.998], [8.254, 5.712, 6.275], [1.578, 1.646, 10.256], [6.946, 0.243, 7.211], [0.802, 8.386, 12.464], [9.84, 8.772, 24.286], [2.836, 2.274, 22.717], [8.085, 4.678, 24.712], [8.088, 0.864, 23.197], [9.834, 2.276, 22.714], [4.587, 0.864, 23.2], [1.248, 3.497, 18.048], [5.617, 9.322, 15.123], [2.836, 7.522, 22.7], [1.088, 9.916, 24.718], [8.744, 8.787, 20.489], [8.091, 9.92, 24.718], [9.838, 4.995, 22.898], [6.338, 8.773, 24.29], [6.336, 10.249, 22.908], [1.089, 6.11, 23.18], [2.764, 6.207, 18.866], [1.991, 7.398, 15.558], [4.584, 9.92, 24.723], [1.131, 6.426, 21.125], [9.843, 7.522, 22.698], [2.838, 3.528, 24.298], [6.337, 3.531, 24.294], [8.085, 2.234, 24.669], [4.454, 5.038, 19.013], [9.836, 3.529, 24.296], [9.839, 10.249, 22.902], [6.422, 6.096, 18.956], [2.891, 2.425, 20.567], [6.293, 7.485, 20.535], [4.589, 2.232, 24.674], [8.069, 1.135, 21.074], [4.573, 10.124, 19.413], [1.088, 0.863, 23.196], [9.863, 2.273, 20.505], [4.582, 6.305, 21.038], [1.088, 7.474, 24.656], [9.823, 7.179, 20.568], [1.088, 4.672, 24.714], [6.899, 8.251, 16.295], [4.591, 1.071, 21.035], [9.684, 0.37, 14.716], [6.338, 4.996, 22.892], [8.09, 7.48, 24.651], [6.333, 2.275, 22.713], [2.839, 4.993, 22.9], [2.844, 7.443, 20.465], [8.088, 6.113, 23.178], [2.485, 8.968, 17.557], [4.589, 4.677, 24.714], [8.031, 6.286, 21.044], [2.837, 8.771, 24.288], [9.687, 3.314, 18.503], [2.258, 1.603, 15.173], [1.083, 2.229, 24.671], [2.708, 9.429, 20.281], [10.342, 8.894, 16.632], [1.311, 1.858, 16.949], [6.34, 7.526, 22.7], [4.596, 3.657, 20.697], [9.656, 3.7, 14.078], [4.975, 9.081, 12.325], [6.351, 1.111, 19.018], [7.526, 9.094, 17.896], [4.591, 7.479, 24.651], [6.136, 3.536, 18.692], [6.295, 2.471, 20.584], [2.838, 10.247, 22.904], [3.187, 3.488, 18.661], [1.094, 3.41, 20.146], [4.588, 6.112, 23.179], [7.965, 10.228, 19.455], [6.29, 9.488, 20.419], [8.052, 4.69, 18.578], [8.073, 3.568, 20.48], [4.309, 6.635, 14.701], [2.914, 1.065, 19.05], [0.857, 6.99, 17.247], [4.981, 7.531, 16.9], [1.287, 10.219, 18.727], [1.272, 5.006, 16.854], [7.661, 3.827, 16.382], [7.643, 0.079, 13.983], [6.758, 6.218, 15.742], [3.964, 2.448, 15.751], [0.638, 8.215, 19.268], [1.061, 1.089, 21.064], [0.161, 8.496, 13.938], [9.434, 6.032, 16.034], [3.741, 10.464, 12.254], [8.46, 4.894, 15.065], [5.935, 4.107, 12.54], [1.605, 10.18, 15.314], [5.525, 1.998, 16.966], [9.796, 0.724, 19.104], [3.633, 8.664, 15.472], [4.679, 0.081, 17.385], [7.256, 1.865, 12.884], [10.039, 1.813, 11.978], [4.61, 8.109, 19.446]]}, "structure_after_r2SCAN": {"cell_angstrom": [10.5, 10.5, 30.0], "elements": "O O Si O Si O Si O O O O Si O Si O O Si O O O O O O Si O O O O Si O O O Si Si Si O O Si O O Si O Si O O Si Si O O Si O Si Si O Si Si O O O O O O O O O O O Si O O Si Si Hf O O Hf O Hf Hf O O O O O O Hf O Hf O O O O O Hf Hf O Hf Hf O O Hf Hf O O Hf Hf Hf O O Hf O Hf O O O O O O Hf Hf O O O Hf O Hf O O O O O O O O O O O O Hf O O O Hf Hf O Pa O O O Pa O Pa O O Pa O O O O O O Nb Nb O O Pa O Pa O O O O", "tags": "1110001100010010101011111100111101111010010011000101000010111001101101012222221122122222112122221221112112112121112222121212112111211111211211211111111111111111111111111111", "positions_angstrom": [[6.387, 2.689, 10.409], [2.469, 5.256, 9.98], [0.472, 2.957, 12.818], [10.055, 2.446, 9.073], [4.059, 4.326, 6.123], [10.076, 6.903, 7.915], [2.23, 6.585, 10.861], [7.861, 9.637, 12.254], [9.13, 8.247, 6.036], [6.52, 6.773, 7.878], [8.006, 0.011, 5.968], [5.136, 7.605, 11.411], [5.602, 4.932, 6.057], [1.937, 6.441, 5.815], [1.499, 7.566, 9.797], [5.473, 0.71, 6.705], [5.498, 5.928, 15.844], [7.048, 4.171, 8.11], [6.224, 6.726, 12.176], [9.766, 10.467, 7.821], [8.936, 0.245, 10.191], [5.506, 7.977, 9.901], [3.869, 0.328, 10.348], [3.042, 1.454, 9.564], [5.107, 4.933, 9.66], [1.776, 2.308, 13.49], [3.003, 5.303, 5.277], [2.064, 6.485, 7.44], [8.742, 9.308, 10.929], [5.07, 4.704, 16.781], [3.538, 2.954, 9.843], [10.032, 5.786, 18.469], [3.913, 1.186, 6.549], [6.95, 5.293, 12.14], [6.534, 4.136, 9.655], [9.013, 9.084, 14.984], [0.812, 3.704, 11.357], [9.46, 9.825, 6.331], [7.495, 5.027, 10.621], [7.665, 1.368, 8.163], [1.809, 9.397, 6.072], [8.086, 8.157, 9.945], [6.841, 5.403, 7.054], [6.835, 9.361, 8.081], [8.183, 5.307, 13.157], [0.337, 2.342, 10.541], [6.793, 7.977, 8.937], [0.389, 10.054, 5.547], [3.007, 0.001, 5.84], [0.104, 9.593, 15.255], [3.948, 2.685, 5.831], [3.63, 4.435, 9.226], [1.074, 7.456, 8.276], [0.328, 6.162, 5.51], [9.141, 1.09, 8.837], [9.542, 6.713, 6.388], [3.533, -0.1, 14.152], [3.537, 4.511, 7.604], [2.187, 9.421, 12.012], [4.861, 1.562, 12.415], [7.068, 1.264, 15.751], [3.166, 1.264, 7.995], [1.465, 8.93, 7.635], [10.168, 8.796, 11.458], [3.69, 6.962, 11.395], [2.218, 7.992, 5.31], [1.3, 6.865, 12.17], [6.091, 2.539, 12.034], [8.254, 5.712, 6.275], [1.541, 1.343, 10.153], [6.946, 0.243, 7.211], [0.916, 8.454, 12.407], [10.228, 8.121, 24.01], [3.224, 1.623, 22.442], [8.473, 4.027, 24.437], [8.476, 0.213, 22.922], [10.222, 1.626, 22.439], [4.975, 0.213, 22.925], [1.777, 3.615, 18.133], [6.4, 9.141, 14.793], [3.224, 6.871, 22.425], [1.476, 9.265, 24.442], [8.749, 8.064, 20.149], [8.479, 9.27, 24.443], [10.226, 4.344, 22.622], [6.726, 8.122, 24.014], [6.724, 9.598, 22.633], [1.478, 5.459, 22.905], [2.998, 5.388, 18.744], [2.336, 7.318, 15.39], [4.972, 9.269, 24.448], [1.468, 5.826, 20.852], [10.231, 6.872, 22.422], [3.226, 2.877, 24.023], [6.725, 2.88, 24.018], [8.474, 1.584, 24.394], [4.937, 4.61, 18.888], [10.224, 2.878, 24.021], [10.227, 9.598, 22.627], [6.837, 5.633, 18.738], [3.385, 1.823, 20.328], [6.749, 6.98, 20.29], [4.977, 1.582, 24.398], [8.427, 0.492, 20.814], [4.846, 9.428, 19.074], [1.476, 0.212, 22.921], [10.284, 1.732, 20.261], [4.977, 5.692, 20.786], [1.476, 6.823, 24.381], [10.204, 6.703, 20.301], [1.476, 4.021, 24.439], [7.593, 7.911, 15.817], [4.964, 0.435, 20.778], [10.134, 0.651, 14.776], [6.726, 4.345, 22.617], [8.479, 6.829, 24.376], [6.721, 1.624, 22.438], [3.228, 4.342, 22.625], [3.172, 6.878, 20.236], [8.476, 5.462, 22.903], [2.967, 8.456, 17.523], [4.977, 4.026, 24.439], [8.486, 5.588, 20.733], [3.226, 8.12, 24.013], [10.248, 3.051, 18.591], [2.246, 1.396, 15.185], [1.472, 1.578, 24.395], [3.132, 8.871, 20.074], [10.601, 8.716, 16.763], [1.674, 2.076, 16.962], [6.728, 6.874, 22.424], [5.014, 3.059, 20.538], [10.208, 3.81, 13.96], [5.021, 9.002, 12.273], [6.599, 0.568, 18.721], [7.84, 8.684, 17.549], [4.979, 6.828, 24.376], [6.531, 3.077, 18.488], [6.672, 1.85, 20.358], [3.226, 9.596, 22.629], [3.777, 2.947, 18.385], [1.643, 2.866, 20.119], [4.976, 5.46, 22.904], [8.246, 9.713, 19.159], [6.529, 8.953, 20.084], [8.491, 4.237, 18.579], [8.439, 2.909, 20.313], [4.615, 6.54, 14.642], [3.383, 0.524, 18.717], [1.061, 6.787, 16.877], [5.614, 7.38, 16.66], [1.623, 9.807, 18.488], [1.295, 4.822, 16.572], [8.54, 3.881, 16.363], [7.974, 0.298, 14.039], [7.085, 5.862, 15.402], [4.104, 2.077, 15.591], [0.997, 7.834, 19.155], [1.429, 0.418, 20.694], [0.649, 8.715, 13.954], [9.59, 6.504, 15.549], [3.822, 10.397, 12.223], [8.926, 4.896, 14.878], [5.91, 4.094, 12.536], [1.68, 10.124, 15.898], [5.467, 1.672, 16.97], [10.085, 0.23, 18.834], [4.092, 8.553, 15.487], [4.933, -0.468, 16.973], [7.362, 1.941, 12.858], [10.12, 1.799, 11.96], [4.931, 7.382, 19.178]]}, "run_times": ["melt and quench of 2 cells with the learned potential PET-MAD, 64 runs (172 atoms): 2,257 to 5,533 s each on 4 vCPUs (AMD EPYC, Intel Xeon).", "r²SCAN relaxation, 128 runs (172 atoms): 308 to 2,374 s each on 16 vCPUs (AMD EPYC, Intel Xeon).", "HSE06 single point, 4 runs (172 atoms): 555 to 691 s each on 16 vCPUs (AMD EPYC)."]}